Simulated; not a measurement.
{"material": "amorphous SiO₂/largely crystalline HfO₂ with an oxide layer of Sc, at 10.9×10¹⁴ cations/cm²", "family": "thinner and thicker dipole layers between amorphous silica and largely crystalline hafnia", "design": {"dopant": "Sc", "codopant": null, "share": 50, "cations": 12}, "added_cations_1e14_per_cm2": {"Sc": 10.88}, "method": "Learned potentials made this structure. NEP89 quenched the two films, and PET-MAD relaxed them, and then, with every mass set to 25 u, melted the middle of the stack at 5000 K, held it at 3200 K for 4.5 ps, cooled it to 1400 K in 9 ps and then to 100 K, and relaxed it. r²SCAN at 500 eV (PAW, Γ point, dipole correction) then relaxed it for up to 12 steps, towards 0.12 eV/Å. Atoms tagged 0 stayed where the potentials put them, and those tagged 2 moved as one body. The undoped stacks' and crystalline oxides' values were calculated beforehand in the DFT code, with the same PAW files. A threshold shift is the vacuum step of a blank, which is the same stack with a layer of HfO₂, less this stack's. The blank's layer has as many cations as this one. What HSE06 adds to the blank is taken from a blank with eight. No cell was tested for whether bonds still join the silica to the hafnia.", "check_against_measurements": "At this dose the method failed its check. With La, Al and Y, mean shifts from the blank were 0.37 V off, where predicting no shift gives 0.29, though the three came out in the measured order. From the stack with no layer, which wasn't the check's zero, they were 0.20 V off. The measured values were interpolated or scaled from other doses, and the other elements and quantities are unchecked at this one. Measured with Sc alone, in other stacks: −0.05 V for a whole film of its oxide, with fixed charge taken out (Adachi et al., ECS Transactions 11(4), 157, 2007).", "limits": "There is no silicon channel, gate metal or fixed charge, and the layer was put at the interface by hand. The potentials have no explicit long-range electrostatics. PET-MAD's energies favour large dipoles more than r²SCAN's do, so it probably exaggerates differences between layers. The slab's free faces can set its gap. The melt's height is fixed by an assumed volume for each oxide, which the added thickness mostly repeats.", "note": "This is one small glass. Its step scatters from glass to glass by 0.6 to 1.2 V, depending on the layer, so only the mean of many is a prediction. A state's shares are as the DFT code divides it among the atoms, and another division would give other shares.", "zero_of_the_shifts": "The blank only adds HfO₂ to HfO₂, which should shift nothing, yet its vacuum step lies 0.41 ± 0.05 V from that of the stack with no layer, for an unknown cause. So the zero of these shifts is unsure by about that much, and those from the blank were mostly more negative than the measured ones. This layer's mean shift is negative from the blank and positive from the stack with no layer, so the calculation doesn't show which way it moves a threshold.", "threshold_shift_of_all_cells_V": {"mean": -0.152, "standard_error": 0.078, "cells": 127, "mean_from_the_stack_with_no_layer": 0.263}, "r2SCAN": {"vacuum_step_hafnia_less_silica_eV": -1.819, "slab_gap_eV": 4.049, "highest_filled_state_shares": {"O": 0.95, "Si": 0.0, "Hf": 0.05, "Sc": 0.0}, "lowest_empty_state_shares": {"O": 0.48, "Si": 0.0, "Hf": 0.5, "Sc": 0.01}, "threshold_shift_V": -0.064, "largest_force_left_eV_per_angstrom": 0.092, "dopants": {"Sc": {"effective_coordination_number": 4.88, "oxygen_bond_angstrom": 2.081, "share_of_its_oxygens_on_Si": 0.41, "share_of_its_oxygens_on_Hf": 0.59}}, "Si_O_Si_bridges": 38, "oxygens_on_one_Si": 20, "O_O_bonds": 0}, "structure_from_the_learned_potentials": {"cell_angstrom": [10.5, 10.5, 30.0], "elements": "O O O Si O O O Si Si Si O O O O Si O O O O O O O O O O Si Si O O O Si Si O Si O O Si O O O Si Si Si O Si O O Si O O O O O O O O Si O Si O O Si Si O Si O Si Si O Si O O O Hf O O Hf O O Hf O O O Hf O O Hf Hf Hf O O Hf Hf O O O Hf Hf O O O O O O O Hf O Hf Hf Hf O O O O O O O Hf O O Hf O O Hf O Hf O O O Hf Hf O Hf O O O O O O O O Hf Hf O Sc Sc O O Sc Sc Sc O O O O O O Sc Sc O O Sc O Sc O O O Sc Sc O O O Sc O", "tags": "100111011010110110000010100110101110001000001010011100100010110000110111221221111112122221112211212222122111121212221111221121111111212112222121111111111111111111111111111111", "positions_angstrom": [[3.207, 0.562, 13.944], [8.244, 7.063, 5.192], [1.873, 1.411, 7.011], [10.169, 5.874, 13.326], [2.858, 9.896, 16.261], [0.486, 0.661, 15.456], [1.326, 9.439, 7.28], [7.027, 2.515, 10.966], [9.657, 2.681, 9.586], [7.905, 9.722, 8.487], [9.16, 2.515, 13.3], [9.821, 8.393, 6.47], [7.287, 3.916, 11.797], [8.565, 5.918, 13.747], [4.308, 3.884, 6.4], [2.848, 1.064, 11.465], [3.454, 3.956, 10.474], [9.495, 9.501, 8.817], [7.973, 9.884, 5.276], [5.726, 4.216, 5.677], [7.394, 2.097, 5.544], [3.8, 10.243, 7.505], [9.002, 3.684, 16.345], [7.485, 3.846, 7.593], [7.438, 5.826, 9.43], [7.238, 3.66, 5.98], [0.405, 1.994, 6.76], [0.082, 2.415, 10.893], [5.798, 2.944, 10.013], [1.698, 5.361, 7.747], [3.432, 5.469, 10.992], [2.68, 9.256, 8.128], [2.282, 6.265, 10.211], [2.751, 9.968, 11.224], [8.221, 2.059, 9.986], [7.784, 0.582, 7.606], [1.443, 4.853, 6.216], [3.001, 4.612, 5.706], [10.496, 7.303, 12.659], [8.394, 4.509, 5.202], [8.338, 4.94, 8.451], [3.43, 1.327, 7.401], [1.965, 6.646, 8.686], [0.536, 7.417, 8.743], [0.366, 8.843, 13.067], [4.382, 4.26, 8.004], [9.474, 4.264, 9.395], [0.031, 8.687, 7.873], [7.431, 8.528, 7.449], [2.464, 9.678, 9.672], [4.199, 9.264, 11.668], [9.552, 9.777, 13.043], [0.649, 3.451, 6.124], [0.347, 5.81, 5.413], [7.019, 9.738, 9.819], [4.195, 2.248, 6.313], [9.213, 5.822, 5.728], [9.158, 5.789, 7.355], [2.801, 1.754, 12.955], [9.852, 1.128, 5.88], [0.562, 9.172, 17.119], [10.494, 2.972, 12.424], [8.248, 0.815, 6.053], [3.086, 7.684, 8.067], [8.273, 8.459, 6.033], [10.147, 2.132, 8.156], [1.31, 9.808, 15.786], [4.394, 3.297, 9.328], [3.798, 1.894, 8.873], [4.058, 4.5, 20.747], [1.552, 9.286, 12.055], [4.862, 6.218, 10.762], [9.202, 1.07, 22.532], [5.278, 9.907, 23.233], [4.961, 3.144, 20.591], [4.005, 2.764, 24.431], [5.478, 6.228, 22.92], [10.489, 5.751, 20.87], [7.995, 5.274, 19.123], [1.232, 6.139, 19.298], [2.707, 4.457, 19.822], [4.416, 7.107, 18.448], [8.753, 0.532, 17.958], [2.898, 7.79, 24.177], [4.772, 5.957, 20.794], [1.11, 4.44, 22.738], [5.372, 2.694, 22.89], [7.832, 1.028, 24.069], [0.44, 6.437, 22.72], [3.503, 2.145, 17.976], [0.556, 1.212, 18.397], [9.282, 4.222, 20.272], [2.658, 4.443, 24.04], [3.459, 9.745, 24.626], [9.007, 3.912, 22.257], [7.709, 8.489, 18.417], [0.04, 2.639, 22.997], [9.53, 0.985, 19.871], [6.077, 8.176, 23.722], [6.926, 6.015, 24.418], [3.864, 4.348, 22.395], [6.392, 4.413, 22.513], [6.834, 1.272, 12.013], [8.792, 9.549, 24.031], [1.204, 8.385, 23.268], [4.177, 7.96, 20.177], [0.215, 2.594, 20.634], [7.619, 4.972, 17.222], [9.317, 8.093, 17.306], [8.053, 7.649, 23.592], [10.368, 4.605, 12.315], [9.201, 2.698, 24.55], [0.192, 4.367, 18.683], [1.527, 2.773, 24.603], [1.628, 6.199, 24.481], [1.182, 0.782, 23.062], [8.507, 9.998, 20.761], [9.821, 1.716, 16.602], [9.294, 6.206, 16.794], [7.254, 6.891, 21.877], [10.289, 9.878, 22.469], [3.932, 7.818, 22.519], [5.848, 8.905, 20.867], [4.487, 4.598, 13.975], [6.216, 0.085, 24.808], [7.039, 10.309, 16.875], [10.385, 7.695, 19.04], [6.017, 0.553, 18.544], [5.375, 9.079, 16.688], [7.7, 8.285, 20.424], [0.396, 4.949, 16.434], [5.969, 5.749, 13.288], [7.964, 4.341, 23.916], [6.226, 3.532, 17.724], [6.495, 0.966, 22.504], [2.165, 7.56, 20.335], [3.315, 9.64, 19.275], [6.726, 2.78, 24.399], [9.356, 6.074, 23.928], [3.882, 0.968, 22.555], [4.083, 6.056, 24.439], [1.696, 2.828, 18.645], [2.757, 1.164, 24.201], [8.159, 2.507, 19.851], [4.587, 9.979, 14.836], [6.243, 9.795, 11.575], [6.104, 3.523, 14.798], [8.132, 8.78, 15.784], [6.985, 7.654, 14.341], [4.849, 2.945, 16.44], [1.349, 9.204, 19.165], [1.321, 2.432, 13.166], [5.32, 0.989, 16.068], [4.745, 7.822, 14.493], [1.651, 6.148, 17.356], [0.538, 10.213, 20.609], [9.497, 7.956, 22.046], [8.198, 0.572, 13.647], [4.142, 0.122, 17.749], [3.266, 5.727, 12.606], [1.057, 8.774, 14.556], [6.806, 5.95, 11.227], [0.597, 5.517, 14.588], [4.738, 7.043, 16.566], [3.983, 4.792, 15.852], [6.498, 9.822, 13.815], [6.604, 7.849, 12.148], [6.264, 2.317, 19.321], [4.591, 7.413, 12.544], [3.866, 2.949, 13.147], [8.134, 1.074, 15.581], [6.567, 6.326, 16.168], [7.692, 4.035, 13.767], [1.11, 3.073, 16.722]]}, "structure_after_r2SCAN": {"cell_angstrom": [10.5, 10.5, 30.0], "elements": "O O O Si O O O Si Si Si O O O O Si O O O O O O O O O O Si Si O O O Si Si O Si O O Si O O O Si Si Si O Si O O Si O O O O O O O O Si O Si O O Si Si O Si O Si Si O Si O O O Hf O O Hf O O Hf O O O Hf O O Hf Hf Hf O O Hf Hf O O O Hf Hf O O O O O O O Hf O Hf Hf Hf O O O O O O O Hf O O Hf O O Hf O Hf O O O Hf Hf O Hf O O O O O O O O Hf Hf O Sc Sc O O Sc Sc Sc O O O O O O Sc Sc O O Sc O Sc O O O Sc Sc O O O Sc O", "tags": "100111011010110110000010100110101110001000001010011100100010110000110111221221111112122221112211212222122111121212221111221121111111212112222121111111111111111111111111111111", "positions_angstrom": [[3.269, 0.584, 13.946], [8.244, 7.063, 5.192], [1.873, 1.411, 7.011], [10.266, 5.902, 13.308], [2.97, 9.868, 16.238], [0.632, 0.695, 15.452], [1.326, 9.439, 7.28], [7.054, 2.527, 10.96], [9.683, 2.69, 9.583], [7.905, 9.722, 8.487], [9.233, 2.536, 13.264], [9.821, 8.393, 6.47], [7.326, 3.936, 11.773], [8.662, 5.958, 13.722], [4.308, 3.884, 6.4], [2.943, 1.093, 11.46], [3.493, 3.961, 10.482], [9.495, 9.501, 8.817], [7.973, 9.884, 5.276], [5.726, 4.216, 5.677], [7.394, 2.097, 5.544], [3.8, 10.243, 7.505], [9.116, 3.699, 16.325], [7.485, 3.846, 7.593], [7.463, 5.854, 9.42], [7.238, 3.66, 5.98], [0.405, 1.994, 6.76], [0.147, 2.439, 10.868], [5.826, 2.935, 9.995], [1.698, 5.361, 7.747], [3.474, 5.479, 10.987], [2.68, 9.256, 8.128], [2.318, 6.265, 10.206], [2.814, 10.0, 11.219], [8.262, 2.056, 10.008], [7.784, 0.582, 7.606], [1.443, 4.853, 6.216], [3.001, 4.612, 5.706], [10.618, 7.318, 12.633], [8.394, 4.509, 5.202], [8.338, 4.94, 8.451], [3.43, 1.327, 7.401], [1.965, 6.646, 8.686], [0.536, 7.417, 8.743], [0.44, 8.863, 13.057], [4.382, 4.26, 8.004], [9.474, 4.27, 9.399], [0.031, 8.687, 7.873], [7.431, 8.528, 7.449], [2.504, 9.684, 9.678], [4.243, 9.282, 11.69], [9.611, 9.77, 13.035], [0.649, 3.451, 6.124], [0.347, 5.81, 5.413], [7.02, 9.753, 9.814], [4.195, 2.248, 6.313], [9.213, 5.822, 5.728], [9.158, 5.789, 7.355], [2.876, 1.773, 12.951], [9.852, 1.128, 5.88], [0.656, 9.209, 17.104], [10.57, 2.99, 12.397], [8.248, 0.815, 6.053], [3.086, 7.684, 8.067], [8.273, 8.459, 6.033], [10.147, 2.132, 8.156], [1.419, 9.817, 15.769], [4.411, 3.291, 9.326], [3.798, 1.894, 8.873], [4.144, 4.546, 20.737], [1.601, 9.357, 12.053], [4.904, 6.225, 10.766], [9.276, 1.126, 22.518], [5.353, 9.963, 23.218], [5.055, 3.2, 20.579], [4.079, 2.82, 24.416], [5.552, 6.283, 22.906], [10.564, 5.788, 20.858], [8.098, 5.302, 19.091], [1.311, 6.161, 19.29], [2.793, 4.487, 19.818], [4.568, 7.174, 18.437], [8.86, 0.555, 17.933], [2.972, 7.846, 24.162], [4.843, 6.006, 20.777], [1.184, 4.496, 22.723], [5.446, 2.75, 22.876], [7.906, 1.083, 24.054], [0.515, 6.492, 22.706], [3.622, 2.163, 17.962], [0.65, 1.259, 18.398], [9.374, 4.254, 20.252], [2.732, 4.499, 24.025], [3.533, 9.801, 24.611], [9.074, 3.964, 22.24], [7.824, 8.507, 18.404], [0.114, 2.694, 22.983], [9.605, 1.031, 19.854], [6.152, 8.232, 23.707], [7.001, 6.071, 24.403], [3.939, 4.403, 22.38], [6.467, 4.469, 22.499], [6.87, 1.297, 12.025], [8.866, 9.604, 24.016], [1.278, 8.441, 23.253], [4.27, 8.014, 20.155], [0.284, 2.628, 20.65], [7.728, 4.986, 17.194], [9.416, 8.108, 17.279], [8.127, 7.705, 23.577], [10.45, 4.624, 12.31], [9.275, 2.753, 24.535], [0.286, 4.384, 18.667], [1.601, 2.829, 24.588], [1.703, 6.255, 24.467], [1.256, 0.837, 23.047], [8.576, 10.053, 20.735], [9.941, 1.73, 16.586], [9.399, 6.223, 16.769], [7.327, 6.946, 21.865], [10.364, 9.933, 22.454], [4.006, 7.873, 22.504], [5.936, 8.964, 20.855], [4.584, 4.617, 13.962], [6.29, 0.14, 24.793], [7.147, 10.343, 16.84], [10.484, 7.716, 19.016], [6.12, 0.583, 18.505], [5.488, 9.116, 16.648], [7.795, 8.332, 20.411], [0.502, 4.974, 16.42], [6.058, 5.771, 13.271], [8.039, 4.397, 23.901], [6.348, 3.533, 17.686], [6.57, 1.022, 22.489], [2.268, 7.576, 20.307], [3.396, 9.673, 19.246], [6.8, 2.836, 24.384], [9.431, 6.129, 23.913], [3.956, 1.024, 22.54], [4.157, 6.111, 24.425], [1.814, 2.852, 18.62], [2.832, 1.22, 24.186], [8.241, 2.554, 19.807], [4.686, 10.011, 14.806], [6.286, 9.814, 11.584], [6.201, 3.543, 14.764], [8.228, 8.786, 15.767], [7.077, 7.676, 14.328], [4.955, 2.969, 16.413], [1.429, 9.23, 19.157], [1.394, 2.449, 13.142], [5.42, 1.016, 16.03], [4.852, 7.844, 14.483], [1.752, 6.166, 17.349], [0.603, 10.244, 20.594], [9.568, 8.013, 22.024], [8.278, 0.594, 13.626], [4.252, 0.139, 17.725], [3.327, 5.733, 12.608], [1.127, 8.786, 14.547], [6.855, 5.986, 11.217], [0.691, 5.558, 14.576], [4.834, 7.079, 16.546], [4.092, 4.828, 15.831], [6.6, 9.84, 13.808], [6.648, 7.874, 12.143], [6.342, 2.344, 19.295], [4.638, 7.422, 12.546], [3.941, 2.965, 13.164], [8.256, 1.096, 15.556], [6.668, 6.345, 16.154], [7.781, 4.075, 13.733], [1.238, 3.102, 16.707]]}, "run_times": ["melt and quench of 2 cells with the learned potential PET-MAD, 64 runs (174 atoms): 2,165 to 7,647 s each on 4 vCPUs (AMD EPYC, Intel Xeon).", "r²SCAN relaxation, 128 runs (174 atoms): 92 to 1,336 s each on 16 vCPUs (AMD EPYC, Intel Xeon).", "HSE06 single point, 4 runs (174 atoms): 486 to 856 s each on 16 vCPUs (AMD EPYC, Intel Xeon)."]}